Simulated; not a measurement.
{"formula": "VRhSi", "space_group": "Pnma", "property": "magnetic ground state among collinear orders", "method": {"name": "r²SCAN", "program": "dft", "known_error": "On metals of V to Ni other than oxides and halides in our tests, it told rightly whether a magnet has a net moment or is an antiferromagnet in 82 of 96, made strong magnets' net moments 14% too large on average, and gave moments to 13 of 22 that have no magnetic order. Its competing phases and elements may have used any of our builds. Put on one zero, their energies agreed within 0.13 meV per atom in nine of ten, but about one magnetic run in fifty ended in another state."}, "notes": ["The moments are spins alone, and a site's is that within a sphere whose radius is about 0.4 of its atom's shortest bond.", "Plain r²SCAN's moments in the antiferromagnetic metals that we tested were about right where the measured ones are large, but 1 to 2 μB too high where those are about 2 μB or less. Plain r²SCAN also gives moments, small or large, to many metals that have no magnetic order.", "r²SCAN's large moments on V made several metals' volumes over 5% too large in our tests."], "caution": "Some of these results are doubtful; see the notes after them.", "structure": {"cell": {"a": 6.027, "b": 3.86, "c": 7.093}, "sites": [["V", "4c", 0.026, 0.25, 0.1862], ["Rh", "4c", 0.1531, 0.25, 0.5604], ["Si", "4c", 0.2613, 0.25, 0.8804]], "relaxed_in": "r²SCAN", "starting_structure": "a calculated one from the Open Quantum Materials Database"}, "values": {"magnetic_order": "antiferromagnetic", "kind_of_order_is_decided_in_this_method": true, "net_moment_μB_per_formula_unit": 0.0, "site_moments_μB": {"V": [1.74, -1.74], "Si": [0.04, -0.04]}, "list_of_orders": [{"order": "the ground state's order (spins opposed in none of the V–V pairs at 3.15 Å, all at 3.26 Å and none at 6.85 Å)", "energy_meV_per_magnetic_atom": -89}, {"order": "spins opposed in all of the V–V pairs at 3.15 Å, none at 3.26 Å and all at 6.85 Å", "energy_meV_per_magnetic_atom": -80}, {"order": "spins opposed in none of the V–V pairs at 3.15 Å, half at 3.26 Å and none at 6.85 Å", "energy_meV_per_magnetic_atom": -67}, {"order": "spins opposed in none of the V–V pairs at 3.15 Å, half at 3.26 Å and all at 6.85 Å", "energy_meV_per_magnetic_atom": -59}, {"order": "parallel spins", "energy_meV_per_magnetic_atom": 0}]}, "ground_state": {"method": "r²SCAN", "program": "dft", "energy_above_hull_meV_per_atom": 0}, "notes_on_the_results": {"notes": ["By their coarse meshes of k-points, the list's energies can be several meV off.", "Spins are parallel out to 3.15 Å, and opposed in all of the V–V pairs at 3.29 Å and in none at 3.86 Å. The spins form alternating (010) layers, 1.9 Å apart.", "This is the lowest state found from 14 collinear starts. The list's distances and energies, per V, are from rougher runs with fewer k-points, on the structure relaxed from parallel spins. With the two compared states relaxed and with the full k-points, this state lies 95 meV per V below parallel spins. The list leaves out further states, from −52 up."]}}